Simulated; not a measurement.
{"series": "Capture at the (0/-1) level of V on a group-IV site, in several hosts", "what_changes": "the host", "about": "These values are gathered from the members' own records, and the series may have further members that aren't given here. A pair of members is compared in the methods that have both. The methods disagree on it if two put it in opposite orders, each by more than any stated margin, and it's otherwise too close to tell if one is within that margin. Signs are counted likewise. A percentage is null where the mean size is within the margin. Agreement between methods doesn't show that they're right.", "quantities": [{"quantity": "the level above the valence band, in eV", "methods_and_checks": ["DFT, in supercells of 120 to 224 sites, with the screened hybrid HSE06, r²SCAN with 1/ε∞ of exact exchange (DD-r²SCAN), the middle-range hybrid HISS and plain r²SCAN. Each has its own band edges and its own curves, along the line between the two charges' minima. A small v is a vacancy. HSE06's levels passed their lab check, missing 55 measured ones, mostly in Si, Ge and GaN, by 0.13 eV on average (10% of the gap), while HISS's and r²SCAN's failed it. HSE06's differences within a host missed by 0.14 eV, nearly their own mean size, its only three in oxides were about 0.4 eV too shallow, and no gate oxide or silicon nitride was checked."], "members": [{"member": "V_Si in silicon", "note": "Its own record has further notes.", "HSE06": 0.22, "DD-r²SCAN": 0.22, "HISS": 0.32, "r²SCAN": 0.1}, {"member": "V_Si in 3C-SiC", "note": "It's outside the gap in r²SCAN.", "HSE06": 2.07, "DD-r²SCAN": 2.15, "HISS": 2.11, "r²SCAN": 1.84}, {"member": "V_Si in 4H-SiC", "note": "It lies on the quasi-cubic site of Si.", "HISS": 1.98, "r²SCAN": 1.76}, {"member": "V_C in diamond", "HSE06": 3.0, "DD-r²SCAN": 3.05, "HISS": 3.3, "r²SCAN": 2.51}]}, {"quantity": "the mean of the two charges' relaxation energies, in eV", "methods_and_checks": ["DFT, in supercells of 120 to 224 sites, with the screened hybrid HSE06, r²SCAN with 1/ε∞ of exact exchange (DD-r²SCAN), the middle-range hybrid HISS and plain r²SCAN. Each has its own band edges and its own curves, along the line between the two charges' minima. A small v is a vacancy. These missed their lab check: 20 in HSE06, mostly in GaN, were too large by 0.17 eV on average (53% of their mean), as an offset and not a factor, though changes within a host were good to 28%."], "members": [{"member": "V_Si in silicon", "note": "Its own record has further notes.", "HSE06": 0.04, "DD-r²SCAN": 0.03, "HISS": 0.04, "r²SCAN": 0.03}, {"member": "V_Si in 3C-SiC", "HSE06": 0.37, "DD-r²SCAN": 0.37, "HISS": 0.42, "r²SCAN": 0.29}, {"member": "V_Si in 4H-SiC", "note": "It lies on the quasi-cubic site of Si.", "HSE06": 0.38, "DD-r²SCAN": 0.38, "HISS": 0.43, "r²SCAN": 0.33}, {"member": "V_C in diamond", "HSE06": 0.05, "DD-r²SCAN": 0.05, "HISS": 0.06, "r²SCAN": 0.04}], "agreement": {"margin": 0.03, "all methods": {"on_each_member's_sign": {"agree": 3, "disagree": 0, "too_close_to_tell": 1}, "on_each_pair's_order": {"agree": 4, "disagree": 0, "too_close_to_tell": 2}}, "DD-r²SCAN against HSE06": {"on_each_member's_sign": {"agree": 3, "disagree": 0, "too_close_to_tell": 1}, "on_each_pair's_order": {"agree": 4, "disagree": 0, "too_close_to_tell": 2}, "mean_difference": -0.0025, "mean_absolute_difference_as_percent_of_the_mean_size": 1.2, "mean_absolute_difference_in_changes_between_members_as_percent_of_their_mean_size": 2.2}, "HISS against HSE06": {"on_each_member's_sign": {"agree": 4, "disagree": 0}, "on_each_pair's_order": {"agree": 4, "disagree": 0, "too_close_to_tell": 2}, "mean_difference": 0.0275, "mean_absolute_difference_as_percent_of_the_mean_size": 13.1, "mean_absolute_difference_in_changes_between_members_as_percent_of_their_mean_size": 14.2}, "r²SCAN against HSE06": {"on_each_member's_sign": {"agree": 3, "disagree": 0, "too_close_to_tell": 1}, "on_each_pair's_order": {"agree": 4, "disagree": 0, "too_close_to_tell": 2}, "mean_difference": -0.0375, "mean_absolute_difference_as_percent_of_the_mean_size": 17.9, "mean_absolute_difference_in_changes_between_members_as_percent_of_their_mean_size": 18.7}}}, {"quantity": "the classical barrier to capturing an electron, in eV, where the level is in the gap and the curves give one under 2.5", "methods_and_checks": ["DFT, in supercells of 120 to 224 sites, with the screened hybrid HSE06, r²SCAN with 1/ε∞ of exact exchange (DD-r²SCAN), the middle-range hybrid HISS and plain r²SCAN. Each has its own band edges and its own curves, along the line between the two charges' minima. A small v is a vacancy. These missed their lab check: half of 16 in HSE06 were 0.12 to 2.3 eV where the measured activation energy is under 0.09, so a high one doesn't show that the real capture is slow."], "members": [{"member": "V_Si in silicon", "note": "Its own record has further notes. HSE06's is over 2.5."}, {"member": "V_Si in 3C-SiC", "HSE06": 0.03, "DD-r²SCAN": 0.01, "HISS": 0.03}, {"member": "V_Si in 4H-SiC", "note": "It lies on the quasi-cubic site of Si."}, {"member": "V_C in diamond", "note": "HSE06's is over 2.5."}]}, {"quantity": "the classical barrier to capturing a hole, in eV, where the level is in the gap and the curves give one under 2.5", "methods_and_checks": ["DFT, in supercells of 120 to 224 sites, with the screened hybrid HSE06, r²SCAN with 1/ε∞ of exact exchange (DD-r²SCAN), the middle-range hybrid HISS and plain r²SCAN. Each has its own band edges and its own curves, along the line between the two charges' minima. A small v is a vacancy. These missed their lab check: half of 16 in HSE06 were 0.12 to 2.3 eV where the measured activation energy is under 0.09, so a high one doesn't show that the real capture is slow."], "members": [{"member": "V_Si in silicon", "note": "Its own record has further notes.", "r²SCAN": 0.04}, {"member": "V_Si in 3C-SiC", "note": "HSE06's and HISS's rest on an extended curve."}, {"member": "V_Si in 4H-SiC", "note": "It lies on the quasi-cubic site of Si. HSE06's rests on an extended curve."}, {"member": "V_C in diamond", "note": "HSE06's is over 2.5."}]}]}